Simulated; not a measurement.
{"formula": "CaIrP", "space_group": "P2_13", "property": "Mössbauer parameters", "of": {"nucleus": "193Ir"}, "method": {"name": "r²SCAN", "program": "dft", "known_error": "These runs use's own PAW data, which differ from the ground state's."}, "notes": ["Spin–orbit coupling is left out, which can move the gradients at and beside Ir. In our tests it moved some heavy elements' by next to nothing, and Bi's in Bi₂Se₃ by over half."], "structure": {"cell": {"a": 6.184}, "sites": [["Ca", "4a", 0.111, 0.111, 0.111], ["Ir", "4a", 0.4166, 0.4166, 0.4166], ["P", "4a", 0.8307, 0.8307, 0.8307]], "relaxed_in": "r²SCAN", "starting_structure": "a calculated one from the Alexandria database"}, "values": {"sites": {"Ir": {"isomer_shift_mm_per_s": 1.14, "quadrupole_splitting_mm_per_s": 4.55, "Vzz_1e21_V_per_m2": 29.5, "asymmetry": 0, "Vzz_axis": "along ⟨111⟩"}}}, "ground_state": {"method": "r²SCAN", "program": "dft", "energy_above_hull_meV_per_atom": 0, "magnetic_order": "none"}, "notes_on_the_results": {"notes": ["The parameters are for atoms at rest. Velocities are for the γ ray of 73 keV. The splitting has the sign of eQVzz, for the ground level's tabulated quadrupole moment Q of +751 mb (Stone, IAEA, INDC(NDS)-0833, 2021).", "By Löwdin's projections in the DFT code, Ir's d orbitals hold 8.20 electrons, and dxy + dx²−y² − (dxz + dyz)/2 − dz² is −0.40, with z along the axis of Vzz. These counts move charge from anions to cations, so they compare only between sites with like neighbours, and to about 0.03 electron. A positive imbalance makes Vzz more positive, but uneven p orbitals, which aren't counted, often outweigh it.", "The isomer shift is against Ir metal, from the density at the nucleus by a straight line that is fitted to the measured shifts of 7 sites. So few sites make the known error itself unsure, and five of them are complex ions, which we calculated in salts of our own choice."]}, "run_times": {"this_property": ["r²SCAN single point with electric field gradients (12 atoms, 864 k-points): 72 s on 4 vCPUs (Intel Xeon).", "r²SCAN single point with electric field gradients on a coarser k-mesh as a check (12 atoms, 432 k-points): 60 s on 4 vCPUs (Intel Xeon).", "r²SCAN single point (12 atoms, 432 k-points): 24 s on 4 vCPUs (AMD EPYC).", "Together these used 10 vCPU-minutes."]}}